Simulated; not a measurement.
{"material": "amorphous SiO₂/largely crystalline HfO₂ with an oxide layer of 75% Tl and 25% Al", "family": "dipole layers between amorphous silica and largely crystalline hafnia", "design": {"dopant": "Al", "codopant": "Tl", "share": 75}, "added_cations_1e14_per_cm2": {"Al": 1.81, "Tl": 5.44}, "method": "Learned potentials made this structure. NEP89 quenched the two films, and PET-MAD relaxed them, and then, with every mass set to 25 u, melted the middle of the stack at 5000 K, held it at 3200 K for 4.5 ps, cooled it to 1400 K in 9 ps and then to 100 K, and relaxed it. r²SCAN at 500 eV (PAW, Γ point, dipole correction) then relaxed it for up to 12 steps, towards 0.12 eV/Å. Atoms tagged 0 stayed where the potentials put them, and those tagged 2 moved as one body. The undoped stacks' and crystalline oxides' values were calculated beforehand in the DFT code, with the same PAW files. A threshold shift is the vacuum step of a blank, which is the same stack with a layer of HfO₂, less this stack's.", "check_against_measurements": "This method missed its check: for six elements, differences between mean shifts were 0.32 V off, where 0.25 was allowed and predicting no change gives 0.44. That supports a large change's direction, and not its size. The other quantities are unchecked. Measured with Al alone, in other stacks: +40 mV for each 10¹⁴/cm² (Suarez-Segovia et al., IEEE Electron Device Letters), and +0.12 V for 0.56 nm of its oxide (Zheng et al., IEEE Transactions on Electron Devices, 2022). No measured shift was compared for Tl.", "limits": "There is no silicon channel, gate metal or fixed charge, and the layer was put at the interface by hand. The potentials have no explicit long-range electrostatics. PET-MAD's energies favour large dipoles more than r²SCAN's do, so it probably exaggerates differences between layers. The slab's free faces can set its gap. The melt's height is fixed by an assumed volume for each oxide, which the added thickness mostly repeats.", "note": "This is one small glass. Its step scatters from glass to glass by 0.6 to 1.2 V, depending on the layer, so only the mean of many is a prediction. A state's shares are as the DFT code divides it among the atoms, and another division would give other shares.", "zero_of_the_shifts": "The blank only adds HfO₂ to HfO₂, which should shift nothing, yet its vacuum step lies 0.26 ± 0.05 V from that of the stack with no layer, for an unknown cause. So the zero of these shifts is unsure by about that much, and those from the blank were mostly more negative than the measured ones.", "threshold_shift_of_all_cells_V": {"mean": -1.077, "standard_error": 0.091, "cells": 123, "mean_from_the_stack_with_no_layer": -0.815}, "r2SCAN": {"vacuum_step_hafnia_less_silica_eV": 0.503, "slab_gap_eV": 2.514, "highest_filled_state_shares": {"Si": 0.01, "O": 0.66, "Hf": 0.02, "Tl": 0.3, "Al": 0.01}, "lowest_empty_state_shares": {"Si": 0.03, "O": 0.36, "Hf": 0.0, "Tl": 0.61, "Al": 0.0}, "threshold_shift_V": -2.436, "largest_force_left_eV_per_angstrom": 0.133, "dopants": {"Al": {"effective_coordination_number": 4.62, "oxygen_bond_angstrom": 1.854, "share_of_its_oxygens_on_Si": 0.0, "share_of_its_oxygens_on_Hf": 1.0}, "Tl": {"effective_coordination_number": 3.57, "oxygen_bond_angstrom": 2.667, "share_of_its_oxygens_on_Si": 0.67, "share_of_its_oxygens_on_Hf": 0.39}}, "Si_O_Si_bridges": 45, "oxygens_on_one_Si": 6, "O_O_bonds": 0}, "structure_from_the_learned_potentials": {"cell_angstrom": [10.5, 10.5, 29.0], "elements": "Si O O O O Si Si O O O Si O Si O O Si Si O Si Si O O O O O O O Si O O Si O O O O O O O Si O Si Si O O Si O Si O O O O Si O O O O Si O O O Si O O Si O O Si O O Si Si Si O Hf Hf O O O O O O O O Hf O Hf O O O O O Hf O Hf O Hf O O O O O Hf Hf O O Hf Hf O O O O O Hf Hf O O O O Hf Hf O O O O Hf Hf O O O O Hf Hf O O Hf Hf O Hf Hf O O O Hf O O Tl Tl O Tl Tl O Al Tl Al O Tl O O", "tags": "00000101101101110010101010110010110000110110010101101101111000011010010022122212111111222121212112212111221211122211112212211211122222211221221111111111111111", "positions_angstrom": [[2.89, 8.423, 5.832], [7.888, 6.806, 6.18], [8.286, 2.009, 7.158], [9.665, 8.575, 5.684], [4.387, 8.602, 5.256], [6.894, 1.731, 14.78], [6.776, 9.222, 8.713], [4.27, 3.77, 9.549], [0.331, 5.023, 12.652], [8.072, 8.752, 7.85], [0.032, 9.868, 12.068], [0.375, 6.096, 10.25], [1.938, 3.24, 6.899], [7.659, 0.018, 9.294], [8.659, 6.43, 13.008], [9.274, 5.933, 9.953], [1.843, 8.073, 8.373], [3.144, 2.26, 6.419], [8.33, 7.706, 12.097], [1.388, 6.0, 6.374], [6.043, 2.243, 10.681], [4.971, 0.527, 5.667], [1.479, 9.041, 12.158], [1.742, 9.541, 5.475], [8.791, 4.753, 10.975], [8.966, 5.626, 8.368], [8.563, 7.302, 10.5], [9.18, 4.93, 12.599], [0.643, 9.047, 7.832], [0.4, 2.81, 6.595], [9.192, 0.58, 9.777], [2.182, 4.626, 6.136], [4.141, 8.616, 11.785], [8.564, 3.902, 13.6], [7.006, 9.18, 5.422], [5.868, 2.868, 6.111], [1.496, 6.551, 7.905], [10.315, 5.756, 6.076], [2.6, 8.146, 11.458], [5.983, 8.434, 9.872], [8.16, 8.385, 6.255], [7.017, 1.304, 11.6], [6.993, 1.821, 13.114], [10.125, 0.452, 6.204], [8.85, 5.644, 6.745], [2.8, 1.703, 10.403], [0.329, 9.528, 6.294], [2.373, 8.2, 9.854], [4.987, 1.571, 8.17], [8.534, 1.473, 10.996], [2.397, 6.604, 11.926], [9.874, 1.693, 7.176], [10.18, 10.01, 10.458], [6.195, 10.392, 11.622], [2.157, 7.042, 5.396], [6.727, 7.966, 12.313], [5.717, 8.877, 11.448], [2.156, 4.219, 10.985], [9.263, 8.933, 12.549], [5.635, 9.435, 7.586], [4.702, 1.822, 6.578], [6.578, 3.609, 8.472], [3.113, 8.473, 7.449], [1.305, 5.484, 11.453], [0.296, 0.711, 12.84], [1.97, 3.516, 8.484], [2.723, 3.168, 9.892], [10.328, 1.296, 8.661], [8.047, 4.34, 6.281], [5.464, 2.702, 9.271], [7.188, 3.207, 7.003], [5.518, 9.542, 5.973], [3.462, 2.042, 21.916], [10.461, 0.571, 23.309], [1.77, 7.429, 18.368], [6.957, 2.041, 21.92], [5.206, 4.528, 23.686], [5.212, 6.97, 23.736], [5.257, 0.702, 19.905], [5.213, 9.778, 23.682], [8.308, 1.9, 15.676], [10.497, 8.787, 18.105], [8.718, 8.649, 20.074], [3.495, 10.044, 19.58], [1.735, 8.136, 16.403], [10.494, 4.736, 19.552], [10.458, 4.569, 21.729], [10.456, 7.292, 21.923], [10.466, 9.82, 21.724], [1.405, 0.665, 16.606], [1.714, 9.775, 23.68], [8.168, 10.375, 16.409], [3.458, 4.57, 21.73], [3.363, 4.727, 19.551], [10.459, 2.044, 21.922], [6.84, 4.97, 19.657], [1.567, 0.678, 19.528], [3.459, 7.29, 21.926], [8.707, 4.529, 23.684], [9.664, 9.497, 15.566], [6.964, 7.288, 21.917], [1.815, 1.988, 18.026], [8.713, 7.392, 18.469], [1.708, 3.392, 20.018], [1.713, 1.717, 23.732], [3.462, 0.571, 23.307], [5.192, 2.171, 18.441], [8.705, 6.973, 23.744], [5.914, 2.932, 15.206], [6.904, 1.029, 18.007], [8.739, 3.449, 20.103], [3.465, 9.815, 21.725], [6.96, 5.822, 23.313], [8.708, 3.159, 22.211], [5.159, 3.395, 20.047], [9.612, 0.639, 17.813], [3.638, 0.906, 18.061], [8.611, 0.788, 20.026], [6.958, 0.573, 23.311], [8.709, 8.408, 22.208], [5.407, 8.628, 20.027], [1.707, 4.525, 23.684], [8.713, 9.782, 23.676], [7.546, 9.044, 17.832], [8.6, 2.26, 18.49], [1.709, 8.406, 22.208], [1.694, 5.904, 19.796], [10.436, 3.233, 18.082], [3.687, 8.546, 18.309], [5.207, 1.722, 23.739], [5.208, 3.161, 22.211], [5.212, 8.407, 22.21], [1.703, 6.967, 23.738], [6.96, 9.818, 21.728], [10.454, 5.821, 23.314], [6.957, 10.072, 19.602], [8.668, 5.906, 19.827], [1.71, 3.159, 22.209], [3.456, 5.82, 23.316], [1.718, 8.691, 20.041], [8.707, 1.721, 23.738], [6.96, 4.566, 21.729], [10.321, 10.135, 19.614], [6.705, 6.632, 18.309], [5.042, 5.905, 20.008], [3.545, 7.006, 15.463], [7.727, 4.768, 15.816], [3.442, 3.364, 17.987], [2.758, 1.249, 12.758], [0.085, 2.408, 14.632], [10.409, 6.243, 18.052], [4.966, 7.262, 18.824], [4.83, 6.001, 8.274], [0.651, 9.553, 16.478], [6.603, 0.172, 15.149], [5.621, 4.188, 13.181], [6.937, 3.586, 18.155], [3.524, 6.19, 18.018]]}, "structure_after_r2SCAN": {"cell_angstrom": [10.5, 10.5, 29.0], "elements": "Si O O O O Si Si O O O Si O Si O O Si Si O Si Si O O O O O O O Si O O Si O O O O O O O Si O Si Si O O Si O Si O O O O Si O O O O Si O O O Si O O Si O O Si O O Si Si Si O Hf Hf O O O O O O O O Hf O Hf O O O O O Hf O Hf O Hf O O O O O Hf Hf O O Hf Hf O O O O O Hf Hf O O O O Hf Hf O O O O Hf Hf O O O O Hf Hf O O Hf Hf O Hf Hf O O O Hf O O Tl Tl O Tl Tl O Al Tl Al O Tl O O", "tags": "00000101101101110010101010110010110000110110010101101101111000011010010022122212111111222121212112212111221211122211112212211211122222211221221111111111111111", "positions_angstrom": [[2.89, 8.423, 5.832], [7.888, 6.806, 6.18], [8.286, 2.009, 7.158], [9.665, 8.575, 5.684], [4.387, 8.602, 5.256], [6.531, 1.582, 14.672], [6.776, 9.222, 8.713], [4.265, 3.762, 9.549], [0.251, 4.864, 12.625], [8.072, 8.752, 7.85], [0.038, 9.857, 12.038], [0.343, 6.041, 10.266], [1.938, 3.24, 6.899], [7.663, 0.019, 9.273], [8.705, 6.426, 12.971], [9.246, 5.917, 9.956], [1.843, 8.073, 8.373], [3.144, 2.26, 6.419], [8.336, 7.696, 12.082], [1.388, 6.0, 6.374], [6.052, 2.235, 10.67], [4.971, 0.527, 5.667], [1.491, 9.057, 12.135], [1.742, 9.541, 5.475], [8.71, 4.744, 10.947], [8.966, 5.626, 8.368], [8.542, 7.3, 10.475], [9.096, 4.887, 12.58], [0.643, 9.047, 7.832], [0.4, 2.81, 6.595], [9.202, 0.569, 9.767], [2.182, 4.626, 6.136], [4.138, 8.515, 11.75], [8.319, 3.91, 13.519], [7.006, 9.18, 5.422], [5.868, 2.868, 6.111], [1.496, 6.551, 7.905], [10.315, 5.756, 6.076], [2.574, 8.095, 11.47], [5.991, 8.399, 9.852], [8.16, 8.385, 6.255], [7.006, 1.252, 11.562], [7.027, 1.673, 13.09], [10.125, 0.452, 6.204], [8.85, 5.644, 6.745], [2.808, 1.682, 10.384], [0.329, 9.528, 6.294], [2.365, 8.147, 9.858], [4.987, 1.571, 8.17], [8.53, 1.451, 10.974], [2.299, 6.575, 11.954], [9.874, 1.693, 7.176], [10.199, 9.997, 10.422], [6.14, 10.365, 11.521], [2.157, 7.042, 5.396], [6.734, 7.96, 12.304], [5.7, 8.835, 11.434], [2.159, 4.203, 10.986], [9.265, 8.932, 12.492], [5.635, 9.435, 7.586], [4.702, 1.822, 6.578], [6.578, 3.609, 8.472], [3.113, 8.473, 7.449], [1.25, 5.418, 11.481], [0.246, 0.698, 12.824], [1.97, 3.516, 8.484], [2.721, 3.156, 9.892], [10.328, 1.296, 8.661], [8.047, 4.34, 6.281], [5.46, 2.701, 9.27], [7.188, 3.207, 7.003], [5.518, 9.542, 5.973], [2.846, 1.537, 21.758], [9.845, 0.067, 23.151], [1.127, 6.954, 18.108], [6.342, 1.537, 21.762], [4.591, 4.024, 23.528], [4.597, 6.466, 23.578], [4.626, 0.224, 19.766], [4.598, 9.274, 23.524], [7.778, 1.617, 15.784], [9.76, 8.298, 18.039], [8.038, 8.178, 19.934], [2.894, 9.523, 19.403], [1.064, 8.065, 16.402], [9.866, 4.272, 19.399], [9.843, 4.065, 21.57], [9.84, 6.788, 21.765], [9.851, 9.316, 21.566], [0.768, 0.388, 16.419], [1.098, 9.271, 23.522], [7.432, 9.958, 16.276], [2.843, 4.066, 21.572], [2.744, 4.319, 19.432], [9.844, 1.54, 21.764], [6.229, 4.493, 19.516], [0.921, 0.159, 19.34], [2.844, 6.786, 21.768], [8.092, 4.024, 23.526], [8.929, 9.102, 15.433], [6.348, 6.784, 21.759], [1.223, 1.597, 17.975], [8.088, 6.932, 18.318], [1.091, 2.885, 19.85], [1.098, 1.213, 23.574], [2.846, 0.067, 23.149], [4.579, 1.715, 18.348], [8.09, 6.469, 23.585], [5.574, 2.849, 14.883], [6.267, 0.553, 17.857], [8.111, 2.965, 19.912], [2.85, 9.311, 21.567], [6.344, 5.318, 23.155], [8.092, 2.654, 22.053], [4.571, 2.934, 19.918], [9.01, 0.102, 17.609], [3.021, 0.446, 17.898], [7.982, 0.32, 19.82], [6.343, 0.069, 23.153], [8.093, 7.904, 22.05], [4.761, 8.133, 19.893], [1.091, 4.021, 23.526], [8.098, 9.277, 23.518], [6.876, 8.579, 17.662], [7.996, 1.8, 18.271], [1.093, 7.902, 22.05], [1.027, 5.412, 19.651], [9.832, 2.762, 17.918], [3.297, 8.204, 17.987], [4.592, 1.218, 23.58], [4.593, 2.657, 22.053], [4.597, 7.902, 22.051], [1.088, 6.463, 23.58], [6.344, 9.314, 21.57], [9.839, 5.317, 23.156], [6.314, 9.585, 19.463], [8.07, 5.44, 19.666], [1.095, 2.655, 22.05], [2.841, 5.316, 23.158], [1.22, 8.152, 19.805], [8.092, 1.217, 23.58], [6.345, 4.062, 21.571], [9.656, 9.667, 19.505], [6.095, 6.156, 18.153], [4.452, 5.443, 19.86], [3.006, 9.269, 15.654], [7.321, 4.513, 15.871], [2.857, 2.927, 17.883], [2.66, 1.367, 12.81], [-0.28, 2.244, 14.71], [9.798, 5.775, 17.848], [4.361, 6.796, 18.63], [4.858, 6.068, 8.468], [-0.189, 9.341, 16.494], [6.035, 0.048, 14.903], [5.681, 4.234, 12.945], [6.313, 3.118, 17.991], [2.877, 5.809, 17.972]]}, "run_times": ["melt and quench of 2 cells with the learned potential PET-MAD, 64 runs (158 atoms): 2,006 to 5,754 s each on 4 vCPUs (AMD EPYC, Intel Xeon).", "r²SCAN relaxation, 123 runs (158 atoms): 98 to 1,261 s each on 16 vCPUs (AMD EPYC, Intel Xeon).", "HSE06 single point, 4 runs (158 atoms): 378 to 661 s each on 16 vCPUs (AMD EPYC, Intel Xeon)."]}